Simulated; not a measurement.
{"formula": "K2Er2HfSe6", "space_group": "C2/m", "property": "effective masses", "method": {"name": "r²SCAN+rVV10 without spin–orbit coupling or phonons, as the bare bands' conductivity masses, averaged over each edge's carriers at 300 K", "program": "Our DFT code and BoltzTraP2 26.3.1", "known_error": "We have no test with 4f electrons in the core, and in our tests against HSE06 with spin–orbit coupling, r²SCAN's mean masses were 8% off for the electrons of 12 semiconductors and 13% off for the holes of nine, which were mostly too light."}, "notes": ["A carrier's mass is the harmonic mean over directions.", "The distance to the next band is the least at one k-point, among the states within 0.1 eV of the edge.", "Real 4f levels, which are left out, can lie within the gap, and then take the place of a band edge.", "Coordinates of k are in the reciprocal axes of the conventional cell.", "The remaining notes are on the crystal's structure and ground state.", "Er is calculated as trivalent, with its 4f electrons held in the core, so their moment and levels are left out. Its PAW file is pslibrary's, regenerated with an added f projector that was set by agreement with VASP.", "The gap in r²SCAN+rVV10 is typically 20 to 30% too narrow, by our tests.", "With spin–orbit coupling a gap in r²SCAN+rVV10 is usually too narrow, so it needn't be nearer the real one than the gap without.", "The ground state's values with spin–orbit coupling are our DFT code's without it, plus the changes that VASP finds in r²SCAN, since our DFT code can't add it with our PAW files that hold 4f electrons in the core."], "caution": "The crystal's structure or ground state is in some doubt; see the notes after the results.", "structure": {"cell": {"a": 6.947, "b": 11.959, "c": 8.048, "beta": 107.23}, "sites": [["K", "4g", 0, 0.1705, 0], ["Er", "4h", 0, 0.333, 0.5], ["Hf", "2c", 0, 0, 0.5], ["Se", "4i", 0.25, 0, 0.3001], ["Se", "8j", 0.2297, 0.1587, 0.7015]], "relaxed_in": "r²SCAN+rVV10", "starting_structure": "a calculated one from the Alexandria database"}, "values": {"electron_mass_mₑ": 0.61, "electron_masses_by_direction_mₑ": {"along b": 0.37, "normal to the bc plane": 0.67, "along c": 1.4}, "electron_density_of_states_mass_mₑ": 1.0, "effective_density_of_conduction_states_at_300_K_per_cm3": 2.7e+19, "conduction_bottom_at": "zone-boundary point k = (0, 1, 0)", "distance_to_the_next_conduction_band_eV": 0.33, "hole_mass_mₑ": 0.63, "hole_masses_by_direction_mₑ": {"along b": 0.4, "along a": 0.46, "normal to the ab plane": 9.0}, "hole_density_of_states_mass_mₑ": 1.3, "effective_density_of_valence_states_at_300_K_per_cm3": 3.6e+19, "valence_top_at": "Γ", "distance_to_the_next_valence_band_eV": 0.01}, "ground_state": {"method": "r²SCAN+rVV10", "program": "our DFT code", "energy_above_hull_meV_per_atom": 8, "magnetic_order_without_4f_moments": "none"}, "notes_on_the_results": {"notes": ["The remaining notes are on the crystal's structure and ground state.", "The ground state's band edges weren't searched for again with spin–orbit coupling, so its gap with that may be too wide."]}, "run_times": {"this_property": ["Our DFT code, r²SCAN+rVV10 single point with band energies, 6 runs (11 atoms, 30 k-points): from 12 s (bands at 55 k-points) to 48 s (bands at 320 k-points) on 16 vCPUs (Intel Xeon), summing to 3.0 min.", "BoltzTraP2, band interpolation and Boltzmann transport (11 atoms, 5 bands, 648 irreducible k-points): 26 s on 4 vCPUs (AMD EPYC).", "Together these used 51 vCPU-minutes."]}}